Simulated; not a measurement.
{"formula": "YPt3Si2", "space_group": "C2/m", "property": "electric field gradients and quadrupole couplings", "method": {"name": "r²SCAN", "program": "dft", "known_error": "These runs use's own PAW data, which differ from the ground state's."}, "notes": ["The gradients are for atoms at rest. Vzz is the tensor's principal value of largest size. A site's number counts its element's sites in the structure's order.", "Spin–orbit coupling is left out, which can move the gradients at and beside Pt. In our tests it moved some heavy elements' by next to nothing, and Bi's in Bi₂Se₃ by over half."], "caution": "Some of these results are doubtful; see the notes after them.", "values": {"sites": {"Y1": {"Vzz_1e21_V_per_m2": -8.71, "asymmetry": 0.92}, "Y2": {"Vzz_1e21_V_per_m2": 5.01, "asymmetry": 0.46}, "Pt1": {"Vzz_1e21_V_per_m2": -13.5, "asymmetry": 0.15, "Vzz_axis": "at 30° to its shortest bond (to Si)"}, "Pt2": {"Vzz_1e21_V_per_m2": -9.74, "asymmetry": 0.6, "Vzz_axis": "at 57° to its shortest bond (to Si)"}, "Pt3": {"Vzz_1e21_V_per_m2": -10.2, "asymmetry": 0.5, "Vzz_axis": "at 55° to its shortest bond (to Si)"}, "Pt4": {"Vzz_1e21_V_per_m2": -15.5, "asymmetry": 0.9, "Vzz_axis": "along c"}, "Pt5": {"Vzz_1e21_V_per_m2": -8.5, "asymmetry": 0.08, "Vzz_axis": "at 15° to its shortest bond (to Si)"}, "Si1": {"Vzz_1e21_V_per_m2": -2.35, "asymmetry": 0.01}, "Si2": {"Vzz_1e21_V_per_m2": 1.68, "asymmetry": 0.56}, "Si3": {"Vzz_1e21_V_per_m2": 3.14, "asymmetry": 0.27}}}, "structure": {"cell": {"a": 16.132, "b": 3.957, "c": 9.886, "beta": 107.43}, "sites": [["Y", "2a", 0, 0, 0], ["Y", "4i", 0.1529, 0, 0.6906], ["Pt", "2d", 0, 0.5, 0.5], ["Pt", "4i", 0.0393, 0, 0.3266], ["Pt", "4i", 0.225, 0, 0.3883], ["Pt", "4i", 0.3258, 0, 0.0487], ["Pt", "4i", 0.3788, 0, 0.8066], ["Si", "4i", 0.201, 0, 0.1327], ["Si", "4i", 0.3626, 0, 0.553], ["Si", "4i", 0.4629, 0, 0.2235]], "relaxed_in": "r²SCAN", "starting_structure": "a calculated one from the Alexandria database"}, "ground_state": {"method": "r²SCAN", "program": "dft", "energy_above_hull_meV_per_atom": 5, "magnetic_order": "none"}, "notes_on_the_results": {"notes": ["By Löwdin's projections in the DFT code, Pt1's d orbitals hold 8.94 electrons, and dxy + dx²−y² − (dxz + dyz)/2 − dz² is +0.04, with z along the axis of Vzz; Pt3's d orbitals hold 9.00 electrons, and dxy + dx²−y² − (dxz + dyz)/2 − dz² is 0.00, with z along the axis of Vzz; Pt4's d orbitals hold 9.00 electrons, and dxy + dx²−y² − (dxz + dyz)/2 − dz² is +0.07, with z along the axis of Vzz. These counts move charge from anions to cations, so they compare only between sites with like neighbours, and to about 0.03 electron. A positive imbalance makes Vzz more positive, but uneven p orbitals, which aren't counted, often outweigh it.", "The gradient at Pt1, Pt2, Pt3, Pt4 and Pt5 is what is left of large parts that cancel.", "At Y1, Y2, Si1, Si2 and Si3, a coarser mesh of k-points may change the gradient by up to a quarter, or by 0.04 × 10²¹ V/m² where it is small.", "We haven't compared a gradient at Pt1, Pt2, Pt3, Pt4 and Pt5 with measurement, so the known error doesn't cover it.", "Where the asymmetry is near 1, Vzz's sign and axis say little."]}, "run_times": {"this_property": ["r²SCAN single point with electric field gradients (18 atoms, 768 k-points): 57 s on 16 vCPUs (Intel Xeon).", "r²SCAN single point with electric field gradients on a coarser k-mesh as a check (18 atoms, 375 k-points): 2.8 min on 4 vCPUs (Intel Xeon).", "r²SCAN single point (18 atoms, 375 k-points): 32 s on 16 vCPUs (AMD EPYC).", "Together these used 35 vCPU-minutes."]}}